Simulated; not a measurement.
{"formula": "C10H14Cu2I2N4Se2", "space_group": "P2_1/c", "property": "orbital make-up of the electronic states", "method": {"name": "r²SCAN+rVV10, with Löwdin's projections of the states", "program": "our DFT code", "known_error": "In our tests on 61 crystals, our DFT code and VASP agreed within 0.05 eV on a centre and 1 point on a share nine times in ten, but another choice of orbitals often changes a share by 10 to 60% of itself, and typically moves a centre by 0.1 eV, or by 0.3 for an early metal's d and 0.7 for a metal's p."}, "notes": ["Our DFT code projects the states on free atoms' orbitals, made orthogonal by Löwdin's method, and our own script averages over energy, so counts and shares are approximate.", "A shell's centre is the mean energy of the middle 80% of its filled states, over all its element's atoms, and its marks are the means around their 10% and 90% points. Its count includes its share of the bonds, so a formally empty shell has one too.", "Energies are from the valence-band top, and states are counted down to −12 eV. A shell may have gaps between its marks, so its centre is a mean and needn't be a level. Weight in a distant band can pull a mark far out, and the centre too.", "The shares of the highest filled and the lowest empty state are means over any states that are degenerate with them. Those within 0.3 eV can differ, since a flatter band nearby can outweigh that state.", "The rest of the states lies in shells that aren't named, such as most elements' outer s, or in no orbital, as between the atoms. Most metals' empty p shells aren't projected on, so their neighbours' counts and shares take in part of that weight.", "These states are calculated without spin–orbit coupling, which would split I 5p and Se 4p.", "The remaining notes are on the crystal's structure and ground state.", "r²SCAN binds monovalent Cu in halides too weakly against divalent Cu and the metal, by 0.3 to 0.5 eV for each Cu atom in our tests against measurement. So it makes the real CuCl, CuBr and CuI unstable, and halides with less Cu too stable.", "r²SCAN+rVV10 puts Cu's and Ag's filled d levels too high, so such a compound's gap is typically 0.6 to 1.1 eV too narrow, and can close."], "caution": "Some of these results are doubtful; see the notes after them.", "structure": {"cell": {"a": 9.788, "b": 10.547, "c": 7.909, "beta": 102.94}, "sites": [["Cu", "4e", 0.0642, 0.1213, 0.0348], ["C", "4e", 0.0485, 0.5316, 0.9493], ["C", "4e", 0.2384, 0.1262, 0.4576], ["C", "4e", 0.295, 0.5443, 0.1259], ["C", "4e", 0.4098, 0.0313, 0.6495], ["C", "4e", 0.4634, 0.2432, 0.5334], ["N", "4e", 0.1905, 0.0152, 0.5072], ["N", "4e", 0.3733, 0.1358, 0.5443], ["H", "4e", 0.0135, 0.5117, 0.8108], ["H", "4e", 0.0518, 0.634, 0.9702], ["H", "4e", 0.2768, 0.634, 0.182], ["H", "4e", 0.4188, 0.171, 0.0765], ["H", "4e", 0.4331, 0.7234, 0.8864], ["H", "4e", 0.4719, 0.243, 0.8996], ["H", "4e", 0.5136, 0.0214, 0.7307], ["Se", "4e", 0.1381, 0.2454, 0.3057], ["I", "4e", 0.209, 0.591, 0.5619]], "relaxed_in": "r²SCAN+rVV10", "starting_structure": "a measured one from the Crystallography Open Database"}, "values": {"filled_shells": {"Cu 3d": {"electrons_per_atom": 9.8, "centre_eV": -1.21, "lower_mark_eV": -2.8, "upper_mark_eV": -0.3}, "C 2p": {"electrons_per_atom": 2.6, "centre_eV": -6.8, "lower_mark_eV": -9.9, "upper_mark_eV": -2.8}, "N 2p": {"electrons_per_atom": 2.6, "centre_eV": -6.89, "lower_mark_eV": -10.0, "upper_mark_eV": -3.2}, "H 1s": {"electrons_per_atom": 0.6, "centre_eV": -7.23, "lower_mark_eV": -9.9, "upper_mark_eV": -4.9}, "Se 4p": {"electrons_per_atom": 4.4, "centre_eV": -3.1, "lower_mark_eV": -6.2, "upper_mark_eV": -0.4}, "I 5p": {"electrons_per_atom": 5.6, "centre_eV": -2.51, "lower_mark_eV": -3.9, "upper_mark_eV": -0.5}}, "shares_within_0.3_eV_of_the_valence_band_top_percent": {"Cu 3d": 54, "I 5p": 21, "Se 4p": 17, "C 2p": 3, "N 2p": 2, "the rest": 2}, "shares_within_0.3_eV_of_the_conduction_band_bottom_percent": {"C 2p": 46, "N 2p": 26, "H 1s": 5, "Se 4p": 4, "I 5p": 1, "Cu 3d": 1, "the rest": 16}, "shares_of_the_highest_filled_state_percent": {"Cu 3d": 50, "Se 4p": 30, "I 5p": 9, "C 2p": 5, "N 2p": 4, "H 1s": 1, "the rest": 2}, "shares_of_the_lowest_empty_state_percent": {"C 2p": 46, "N 2p": 26, "Se 4p": 6, "H 1s": 4, "Cu 3d": 2, "I 5p": 1, "the rest": 15}}, "ground_state": {"method": "r²SCAN+rVV10", "program": "our DFT code", "energy_above_hull_meV_per_atom": 210, "magnetic_order": "none"}, "notes_on_the_results": {"notes": ["What a shell has below the lowest energy that is counted, as in the 2s bands of N, O and F, is left out, so its count can be short. That limit may run through a band here, so the marks and centres of N 2p may depend on it."]}, "run_times": {"this_property": ["Our DFT code, r²SCAN+rVV10 single point with density of states (68 atoms, 36 k-points, 288-point k-mesh for the density of states): 4.1 min on 16 vCPUs (AMD EPYC)."]}}